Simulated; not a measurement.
{"formula": "RbLiCdTe2", "space_group": "I-4m2", "property": "effective masses", "method": {"name": "r²SCAN+rVV10 without spin–orbit coupling or phonons, as the bare bands' conductivity masses, averaged over each edge's carriers at 300 K", "program": "The DFT code and BoltzTraP2 26.3.1", "known_error": "In our tests against HSE06 with spin–orbit coupling, r²SCAN's mean masses were 8% off for the electrons of 12 semiconductors and 13% off for the holes of nine, which were mostly too light."}, "notes": ["A carrier's mass is the harmonic mean over directions.", "The distance to the next band is the least at one k-point, among the states within 0.1 eV of the edge.", "Spin–orbit coupling on its heavy atoms can change the masses markedly.", "The remaining notes are on the crystal's structure and ground state.", "The gap in r²SCAN+rVV10 is typically 20 to 30% too narrow, by our tests.", "With spin–orbit coupling a gap in r²SCAN+rVV10 is usually too narrow, so it needn't be nearer the real one than the gap without."], "values": {"electron_mass_mₑ": 0.2, "electron_density_of_states_mass_mₑ": 0.19, "effective_density_of_conduction_states_at_300_K_per_cm3": 2.1e+18, "conduction_bottom_at": "Γ", "distance_to_the_next_conduction_band_eV": 1.17, "hole_mass_mₑ": 0.75, "hole_masses_by_direction_mₑ": {"in the ab plane": 2.2, "along c": 0.32}, "hole_density_of_states_mass_mₑ": 2.0, "effective_density_of_valence_states_at_300_K_per_cm3": 7.3e+19, "valence_top_at": "Γ", "distance_to_the_next_valence_band_eV": 0.0}, "structure": {"cell": {"a": 4.562, "c": 15.245}, "sites": [["Rb", "2a", 0, 0, 0], ["Li", "2c", 0, 0.5, 0.25], ["Cd", "2d", 0, 0.5, 0.75], ["Te", "4e", 0, 0, 0.3618]], "relaxed_in": "r²SCAN+rVV10", "starting_structure": "a calculated one from the Alexandria database"}, "ground_state": {"method": "r²SCAN+rVV10", "program": "dft", "energy_above_hull_meV_per_atom": 0, "magnetic_order": "none"}, "run_times": {"this_property": ["r²SCAN+rVV10 single point with band energies, 2 runs (5 atoms, 75 k-points): 9 s (bands at 48 k-points) and 27 s (bands at 184 k-points) on 4 vCPUs (Intel Xeon).", "r²SCAN+rVV10 single point with band energies, 4 runs (5 atoms, 75 k-points): from 8 s (bands at 247 k-points) to 12 s (bands at 320 k-points) on 16 vCPUs (Intel Xeon), summing to 43 s.", "BoltzTraP2, band interpolation and Boltzmann transport (5 atoms, 4 bands, 702 irreducible k-points): 23 s on 4 vCPUs (Intel Xeon).", "Together these used 15 vCPU-minutes."]}}